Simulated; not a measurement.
{"formula": "SrPdAgIn", "space_group": "R3m", "property": "relaxed structure and formation energy", "method": {"name": "r²SCAN", "program": "dft", "known_error": "On alloys and other crystals with few anions or none in our tests, it missed measured formation enthalpies by 0.05 eV per atom and volumes by 1.5% on average. Its competing phases and elements may have used any of our builds. Put on one zero, their energies agreed within 0.13 meV per atom in nine of ten, but about one magnetic run in fifty ended in another state."}, "notes": ["A learned potential took the relaxation's first steps, and DFT finished it. No distortion of lower symmetry was looked for, except any that an order of spins or orbitals brings, so the crystal may be unstable against one.", "The hull is built from a list of measured and predicted phases of these elements, in the same method. Most of those were relaxed by a learned potential and then loosely by DFT, which in a few left the potential's cell as it was.", "In our tests the cohesive energies of 22 transition metals missed by 0.4 eV per atom on average, and a compound carries its elements' errors in proportion.", "The states at the Fermi level are averaged over about 0.1 eV.", "The formation energy is relative to fcc Sr (ferromagnetic in r²SCAN, unlike the real metal; the moments lower that metal by about 8 meV per Sr atom), fcc Pd (ferromagnetic in r²SCAN, unlike the real metal; the moments lower that metal by about 10 meV per Pd atom), fcc Ag and tetragonal In.", "Our list of phases has no other structure of this formula, so none was compared."], "values": {"formation_energy_eV_per_atom": -0.503, "energy_above_hull_meV_per_atom": 53, "cohesive_energy_eV_per_atom": 3.29, "band_gap_eV": 0.0, "states_at_fermi_level_per_eV_per_atom": 0.46, "unenhanced_sommerfeld_coefficient_mJ_per_K2_per_mol_of_atoms": 1.08, "density_g_per_cm3": 6.87, "volume_Å3_per_atom": 25.19, "magnetic_order": "none", "dimensions_of_bonding": 3, "is_polar": true, "nearest_neighbours_Å": {"Pd–In": 2.73, "Ag–In": 2.82, "Sr–Pd": 3.08}, "neighbours": {"Sr": "4 Pd (1 at 3.08 and 3 at 3.48 Å), 4 Ag (1 at 3.16 and 3 at 3.42 Å) and 6 In (3 at 3.62 and 3 at 3.94 Å)", "Pd": "3 In at 2.73 Å, 3 Ag at 2.90 Å and 4 Sr (1 at 3.08 and 3 at 3.48 Å)", "Ag": "3 In at 2.82 Å, 3 Pd at 2.90 Å and 4 Sr (1 at 3.16 and 3 at 3.42 Å)", "In": "3 Pd at 2.73 Å, 3 Ag at 2.82 Å and 6 Sr (3 at 3.62 and 3 at 3.94 Å)"}, "lowest_mixture_of_other_formulas": [{"formula": "SrPdIn", "space_group": "Pnma", "share_of_atoms": 0.45, "formation_energy_eV_per_atom": -0.72, "structure_is_from": "the Materials Project"}, {"formula": "SrAg5", "space_group": "P6/mmm", "share_of_atoms": 0.3, "formation_energy_eV_per_atom": -0.181, "structure_is_from": "the Materials Project"}, {"formula": "SrPd3In2", "space_group": "P6mm", "share_of_atoms": 0.15, "formation_energy_eV_per_atom": -0.719, "structure_is_from": "our own calculations"}, {"formula": "SrPdIn2", "space_group": "Cmcm", "share_of_atoms": 0.1, "formation_energy_eV_per_atom": -0.697, "structure_is_from": "the Materials Project"}], "energy_above_that_mixture_meV_per_atom": 53}, "structure": {"cell": {"a": 4.708, "c": 15.745}, "sites": [["Sr", "3a", 0, 0, 0], ["Pd", "3a", 0, 0, 0.1957], ["Ag", "3a", 0, 0, 0.799], ["In", "3a", 0, 0, 0.5144]], "relaxed_in": "r²SCAN", "before_relaxation": {"source": "a calculated one from the Alexandria database", "space_group": "R3m", "cell": {"a": 4.754, "c": 15.689}, "sites": [["Sr", "3a", 0, 0, 0], ["Pd", "3a", 0, 0, 0.1988], ["Ag", "3a", 0, 0, 0.7961], ["In", "3a", 0, 0, 0.5161]]}}, "notes_on_the_results": {"notes": ["No lower state came from starting with parallel or opposed spins."]}, "run_times": {"relaxation_and_ground_state": ["The learned potential PET-MAD, first guess at the structure, which DFT may not use (4 atoms): 10 s on 4 vCPUs (Intel Xeon).", "r²SCAN single point, 8 runs: from 6 s (4 atoms, 320 k-points, light settings) to 37 s (8 atoms, 160 k-points, spin-polarised, light settings) on 4 vCPUs (AMD EPYC), summing to 1.9 min.", "r²SCAN single point (8 atoms, 200 k-points, spin-polarised, light settings): 15 s on 16 vCPUs (AMD EPYC).", "r²SCAN relaxation (4 atoms, 432 k-points, 5 steps): 16 s on 4 vCPUs (AMD EPYC).", "r²SCAN relaxation (4 atoms, 2,646 k-points, 5 steps): 21 s on 16 vCPUs (AMD EPYC).", "r²SCAN single point with band energies (4 atoms, 675 k-points, bands at 208 k-points): 29 s on 4 vCPUs (AMD EPYC).", "Together these used 21 vCPU-minutes."]}}